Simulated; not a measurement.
{"formula": "La4FeSb2S10", "space_group": "Pbcm", "property": "relaxed structure and ground state", "method": {"name": "PBEsol", "program": "dft", "in_general": "The crystal is relaxed with density functional theory in a plane-wave PAW code, using PBEsol, a GGA functional, with spin. DFT starts from a learned potential's guess (PET-MAD or PET-OMat) where that lies near the starting structure, and from the starting structure too where the guess goes far. A few collinear magnetic orders are tried wherever a moment survives, and the relaxation keeps the starting symmetry unless such an order lowers it. All this is at 0 K, for perfectly ordered crystals, without zero-point energy, spin–orbit coupling, a Hubbard U or long-range dispersion forces.", "caveats": ["The ground state's runs didn't search the filling of the open d or f shell, so a state of lower energy, perhaps with a gap, may have been missed."]}, "structure": {"cell": {"a": 14.918, "b": 7.509, "c": 13.006}, "sites": [["La", "4c", 0.1232, 0.25, 0], ["La", "4c", 0.6255, 0.25, 0], ["La", "4d", 0.1902, 0.6185, 0.25], ["La", "4d", 0.4375, 0.376, 0.25], ["Fe", "4c", 0.3765, 0.25, 0], ["Sb", "4d", 0.0354, 0.9442, 0.25], ["Sb", "4d", 0.2843, 0.0524, 0.25], ["S", "4d", 0.1248, 0.241, 0.25], ["S", "4d", 0.3738, 0.7571, 0.25], ["S", "8e", 0.0441, 0.5806, 0.1024], ["S", "8e", 0.2063, 0.5876, 0.6023], ["S", "8e", 0.2913, 0.0814, 0.6019], ["S", "8e", 0.4613, 0.0851, 0.1041]], "relaxed_in": "PBEsol", "starting_structure": "a measured one from the Crystallography Open Database", "before_relaxation": {"space_group": "Pbcm", "cell": {"a": 15.066, "b": 7.59, "c": 13.341}, "sites": [["La", "4c", 0.1226, 0.25, 0], ["La", "4c", 0.627, 0.25, 0], ["La", "4d", 0.1897, 0.6206, 0.25], ["La", "4d", 0.4372, 0.377, 0.25], ["Fe", "4c", 0.3756, 0.25, 0], ["Sb", "4d", 0.0354, 0.9549, 0.25], ["Sb", "4d", 0.2842, 0.0488, 0.25], ["S", "4d", 0.125, 0.2397, 0.25], ["S", "4d", 0.3734, 0.7597, 0.25], ["S", "8e", 0.0436, 0.5775, 0.1047], ["S", "8e", 0.2082, 0.5843, 0.6052], ["S", "8e", 0.2897, 0.0763, 0.6024], ["S", "8e", 0.4647, 0.0863, 0.1049]]}}, "values": {"volume_Å3_per_atom": 21.43, "density_g_per_cm3": 5.36, "formation_energy_eV_per_atom": -1.462, "band_gap_eV": 0.06, "least_direct_gap_eV": 0.09, "magnetic_order": "ferromagnetic", "net_spin_moment_μB_per_formula_unit": 4.0, "largest_atomic_spin_moment_μB": 2.9}, "measured": ["Measured at an unlisted temperature: a = 15.066 Å, b = 7.590 Å and c = 13.341 Å (Zhao et al., Inorganic Chemistry, 2009; COD 4303798). The relaxed volume is 4.5% smaller. In the measured cell, the relaxed fractional coordinates put every atom within 0.09 Å of its measured place."], "notes_on_the_results": {"notes": ["Relaxed La₄FeSb₂S₁₀: space group Pbcm, 68 atoms in the primitive cell, 21.43 Å³ per atom, 5.36 g/cm³", "Neighbours: La1 and La2 have 10 S at 3.05 to 3.25 Å. La3 and La4 have 8 S at 2.87 to 3.02 Å and 1 Sb at 3.34 to 3.36 Å. Fe has 4 S at 2.23 Å [FeS₄ tetrahedron]. Sb1 has 8 S (4 at 2.48 to 2.84 and 4 at 3.20 to 3.34 Å) and 1 La at 3.36 Å. Sb2 has 6 S (4 at 2.48 to 2.77 and 2 at 3.26 Å) and 1 La at 3.34 Å [2 more S at 3.36 Å]. S1 has 3 Sb (1 at 2.60, 1 at 2.77 and 1 at 2.84 Å) and 3 La (1 at 3.00 and 2 at 3.25 Å). S2 has 1 Sb at 2.59 Å and 5 La at 2.93 to 3.25 Å. S3 has 1 Sb at 2.48 Å and 3 La (1 at 2.92, 1 at 3.05 and 1 at 3.10 Å). S4 has 2 Sb at 2.48 and 3.20 Å and 3 La (1 at 2.94, 1 at 3.09 and 1 at 3.12 Å). S5 has 1 Fe at 2.23 Å and 4 La at 2.87 to 3.11 Å. S6 has 1 Fe at 2.23 Å, 4 La at 2.89 to 3.14 Å and 1 Sb at 3.26 Å. The shortest La–Fe distance is 3.51 Å, Sb–Sb 3.80 Å and Fe–Sb 3.83 Å.", "Formation energy: −1.462 eV per atom, from double hcp La (space group P6_3/mmc), hcp Fe (space group P6_3/mmc, antiferromagnetic in PBEsol, unlike the real metal; PBEsol puts this form 37 meV per atom lower than bcc Fe), rhombohedral Sb (space group R-3m) and orthorhombic S₈ (space group Fddd).", "Magnetism: undecided, since the lowest states are too close to rank with confidence. One has opposed spins and no net moment, and the results here are for another, which is ferromagnetic, with a net moment of 4.00 μB per formula unit (μ₀M = 0.128 T). The moments within atomic spheres, whose radii are about 0.4 of each atom's shortest bond and so grow with it, are Fe 2.90, S2 0.04, S5 0.09, S6 0.09 μB.", "This is the lowest state found from 16 collinear starts. On the structure relaxed from parallel spins, rougher runs with fewer k-points give the states these energies in meV per Fe, by the share of Fe–Fe pairs that are opposed: parallel, 0; all at 5.26 Å, none at 6.50 Å and none at 11.84 Å, +0.4; none at 5.26 Å, none at 6.50 Å and all at 11.84 Å, +0.5; all at 5.26 Å, none at 6.50 Å and all at 11.84 Å, +0.8. With the full k-points, and relaxed only where that promised a gain, the best other state lies 0.5 meV per Fe higher. The list leaves out further states, from +1.8 up.", "Band gap (PBEsol): 0.06 eV, indirect, from a point near k = (0, 0.33, 0) to the zone-boundary point k = (0, 0.5, 0). At their nearest, the two edges' k-points lie 0.14 Å⁻¹ apart. Both edges belong to the minority spin. The least direct gap within one spin is 0.09 eV, at a point near k = (0, 0.4, 0). Here k is in the reciprocal axes of the conventional cell."]}, "run_times": {"this_calculation": ["The learned potential PET-OMat, first guess at the structure, which DFT may not use (68 atoms): 11 s on 4 vCPUs (AMD EPYC).", "PBEsol single point, 23 runs: from 17 s (68 atoms, 24 k-points, light settings) to 4.3 min (136 atoms, 36 k-points, spin-polarised) on 16 vCPUs, summing to 43 min.", "PBEsol relaxation (68 atoms, 45 k-points, spin-polarised, 6 steps): 1.9 min on 16 vCPUs (AMD EPYC).", "PBEsol single point with band energies, 3 runs (68 atoms, 72 k-points, spin-polarised): from 1.7 min (bands at 13 k-points) to 5.6 min (bands at 45 k-points) on 16 vCPUs, summing to 11 min.", "Together these used 15 vCPU-hours."]}}